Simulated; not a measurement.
{"formula": "C12H8Cl2N4Ni", "space_group": "P2_1/c", "property": "band gap", "method": {"name": "HSE06, without phonons or spin–orbit coupling", "program": "dft", "known_error": "In our tests on 44 magnetic insulators of 3d metals, HSE06 missed the measured gap, mostly an edge of absorption, by 0.7 eV on average, and was usually too wide."}, "notes": ["The least direct gap is taken within one spin.", "HSE06's band edges were sought on its k-mesh, at points where the ground state's bands lie at or near their edges, and where its own levels pointed to a narrower gap. So a place that symmetry doesn't fix is usually taken from those bands, and is only rough.", "Excitations within a partly filled d shell can absorb light far below this gap.", "Coordinates of k are in the reciprocal axes of the conventional cell.", "The remaining notes are on the crystal's structure and ground state.", "r²SCAN+rVV10 can choose the wrong magnetic order, or give one to a crystal that really has none."], "caution": "The crystal's structure or ground state is in some doubt; see the notes after the results.", "values": {"band_gap_eV": 3.3, "gap_type": "indirect", "valence_top_at": "zone-boundary point k = (0, 0.5, 0.5)", "conduction_bottom_at": "near k = (0.5, 0.33, 0)", "least_direct_gap_eV": 3.58, "least_direct_gap_at": "zone-boundary point k = (0.5, 0, 0)"}, "structure": {"cell": {"a": 3.549, "b": 6.923, "c": 25.778, "beta": 90.75}, "sites": [["Ni", "2a", 0, 0, 0], ["C", "4e", -0.0458, 0.1514, 0.5681], ["C", "4e", 0.0024, 0.0349, 0.6112], ["C", "4e", 0.1214, 0.0771, 0.1142], ["C", "4e", 0.1273, 0.119, 0.6575], ["C", "4e", 0.1838, 0.1816, 0.1593], ["C", "4e", 0.2045, -0.002, 0.7011], ["N", "4e", 0.0164, 0.1579, 0.069], ["N", "4e", 0.2734, 0.6083, 0.2344], ["H", "4e", 0.1383, 0.5904, 0.9685], ["H", "4e", -0.053, 0.6182, 0.108], ["H", "4e", 0.1665, 0.5773, 0.6135], ["H", "4e", 0.2777, 0.1114, 0.1946], ["Cl", "4e", 0.4858, 0.2042, 0.9669]], "relaxed_in": "r²SCAN+rVV10", "starting_structure": "a measured one from the Crystallography Open Database"}, "ground_state": {"method": "r²SCAN+rVV10", "program": "dft", "energy_above_hull_meV_per_atom": 280, "band_gap_eV": 2.04, "magnetic_order": "ferromagnetic", "kind_of_order_is_decided_in_this_method": false}, "notes_on_the_results": {"notes": ["Both edges belong to the majority spin.", "The remaining notes are on the crystal's structure and ground state.", "Its volume ends 7% smaller than in the measured structure from which it began. The calculation leaves out thermal and zero-point expansion.", "The magnetic order is undecided, since the lowest states are too close to rank with confidence."]}, "run_times": {"this_property": ["HSE06 single point with band energies (54 atoms, 18 k-points, bands at 8 k-points, spin-polarised): 2.0 min on 32 vCPUs (AMD EPYC)."]}}